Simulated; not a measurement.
{"series": "H at the N vacancy of amorphous Si₃N₄ in a stack of Si₃N₄ on the polar faces of Al₀.₂₅Ga₀.₇₅N, by its depth at interface 1, the metal face, (0001), of Al₀.₂₅Ga₀.₇₅N under Si₃N₄", "what_changes": "its depth, and with it the local bonds and strain, which differ from site to site", "about": "These values are gathered from the members' own records, and the series may have further members that aren't given here. A pair of members is compared in the methods that have both. The methods disagree on it if two put it in opposite orders, each by more than any stated margin, and it's otherwise too close to tell if one is within that margin. Signs are counted likewise. A percentage is null where the mean size is within the margin. Agreement between methods doesn't show that they're right.", "quantities": [{"quantity": "the binding energy against the free atoms or radicals, in eV, with the Fermi level at mid-gap in Al₀.₂₅Ga₀.₇₅N", "methods_and_checks": ["Plane-wave PAW DFT, with waves that fade out about a cutoff of 510 eV and end at 561, the one k-point (¼, ¼, ¼) and 0.01 eV of Gaussian smearing. The meta-GGA r²SCAN and the screened hybrid HSE06 each relaxed all the atoms, at a fixed lattice. The learned potential PET-MAD proposed the forms. Each defect is in its lowest held charge, and a group such as OH is whole unless a note says otherwise. A layer's band edges are calculated apart, in the same functional on a k-mesh, and lined up by the potential at its inner atoms. They are the bulk material's, and lack a thin layer's confinement, though a monolayer's are those of the lone sheet. A crystal's have r²SCAN's shift from spin–orbit coupling, which nothing else has, and a glass's lie in the tails of its bands. Against 10 measured activation energies of H₂'s reaction with dangling bonds and of the H's loss, with zero-point terms, HSE06 was 0.35 eV off on average (16% of their size). That missed our marks, but beat predicting no change between like cases. The others' mean misses were: HISS 0.36 eV (17%), r²SCAN 0.39 eV (18%). At the Si and Ge of a channel, its barriers counted from H₂ in the gas were on average 0.33 eV too low (21%), and its energies to free an H atom 0.48 eV too high (18%). Some of the measured barriers count from H₂ dissolved in the oxide, which could move that first error by 0.1 eV (6%) either way. Those are all in Si, SiGe, SiC or SiO₂, and no other material's, passivant's or step's energy was checked. r²SCAN's anharmonic X–H stretches were on average 2.6% from 12 measured ones, some of them on free surfaces. That failed our check, as it did no better between like cases than predicting no change. Against 10 measured levels of dangling bonds at Si and SiC under SiO₂, HSE06 was 0.58 eV off on average (28% of the gap). That failed our check, as it did no better between like cases than predicting no change. On Si its +1/0 levels were on average 0.31 eV too low (28%), and its 0/−1 levels 0.13 eV too high (12%). On SiC those of a C adatom over a second-layer C, which may not be the measured centre, were 2.01 eV too high (62%). On the hollow site, which was tried afterwards, its +1/0 level was 0.43 eV too low (13%), and its 0/−1 level 0.92 eV too high (28%). Against 46 measured levels of main-group defects in bulk crystals, placed in the middle of such stacks' channels, HSE06 gave a value for 43, and was 0.13 eV off on average (7% of the gap). That missed our marks, but beat predicting no change between like cases. Against 24 measured levels of transition metals placed likewise, HSE06 was 0.18 eV off on average (13% of the gap). That passed our check. Against 9 measured levels in insulators, which are less surely assigned, HSE06 gave a value for 7, and was 0.54 eV off on average (8% of the insulator's calculated gap), mostly too low. That missed our marks, but beat predicting no change between like cases. Against 36 measured valence offsets at insulators, HSE06 was 0.73 eV off on average (36% of their size), mostly too low. That missed our marks, but beat predicting no change between like cases. HSE06's isotropic hyperfine couplings were a median of 22% from 9 measured ones. That missed our marks, but beat predicting no change between like cases. For Si₃N₄ on the polar faces of Al₀.₂₅Ga₀.₇₅N, the HSE06 barrier for holes from Al₀.₂₅Ga₀.₇₅N into amorphous Si₃N₄, at its (0001) face, is 0.83 eV (19% of the latter layer's calculated gap) under one laboratory's measurement. For Si₃N₄ on the polar faces of Al₀.₂₅Ga₀.₇₅N, the HSE06 barrier for electrons from Al₀.₂₅Ga₀.₇₅N into amorphous Si₃N₄, at its (0001) face, is 0.70 eV (94%) over one laboratory's measurement. At the nitride's K centre (a dangling bond on Si with three N behind it), HSE06 had the neutral's spin on that Si, as measured, at 6 of 6 sites, and the measured negative U at 2 of 6 sites (with no value at 1). The mean of its two levels was 1.22 eV too low (27% of the gap). This is no independent check. "], "members": [{"member": "at a depth of 1.2 Å (N253, which was bonded to two Si and one Ga)", "note": "At mid-gap HSE06 has the charge +1 when bare, and +2 with the passivant. In HSE06's charge +4 the passivant has left the vacancy's neighbours, and bonds only to N269. That charge's energies and levels are those of the open vacancy with the passivant beside it. In HSE06's charge +3 the passivant has left the vacancy's neighbours, and bonds only to N269. That charge's energies and levels are those of the open vacancy with the passivant beside it. In HSE06's charge +2 the passivant has left the vacancy's neighbours, and bonds only to N276. That charge's energies and levels are those of the open vacancy with the passivant beside it. In HSE06's charge +1 the passivant has left the vacancy's neighbours, and bonds only to N276. That charge's energies and levels are those of the open vacancy with the passivant beside it. With the passivant: In charge +2 the atoms ended in different forms in HSE06 and r²SCAN, so part of their difference is one of structure.", "HSE06": 2.71, "HISS": 2.73, "r²SCAN": 2.54}, {"member": "at a depth of 1.5 Å (N240, which was bonded to two Si and one Ga)", "note": "At mid-gap HSE06 has the charge +1 when bare, and +2 with the passivant. In HSE06's charge +2 the passivant has left the vacancy's neighbours, and bonds only to N261. That charge's energies and levels are those of the open vacancy with the passivant beside it. In HSE06's charge +1 the passivant has left the vacancy's neighbours, and bonds only to N291. That charge's energies and levels are those of the open vacancy with the passivant beside it. Bare: In HSE06's charge +1, 0 and −1 one of the stack's own H atoms has left its bond (N155–H156), which makes another defect. Its energy and levels include that reaction. With the passivant: In HSE06's charge +2 the stack has rebonded well beyond the defect, and an atom over 5 Å away has moved by over 1 Å. Its energy and levels include that rearrangement. With the passivant: In HSE06's charge +2 one of the stack's own H atoms has left its bond (N155–H156), which makes another defect. Its energy and levels include that reaction.", "HSE06": 3.01, "HISS": 3.02, "r²SCAN": 2.86}, {"member": "at a depth of 3.4 Å (N262, which was bonded to three Si)", "note": "At mid-gap HSE06 has the charge +1 when bare, and +2 with the passivant. In HSE06's charge +2 the passivant has left the vacancy's neighbours, and bonds only to N284. That charge's energies and levels are those of the open vacancy with the passivant beside it. This site's other passivants may count from the higher form, so their energies needn't compare with these. Bare: In HSE06 these atoms have left their sites in the clean stack, by up to 2.3 Å: in charge +1 and 0, Si213; in charge −1, Si225. The energies and levels of such a charge include that rearrangement. Bare: In charge +1, 0 and −1 the atoms ended in different forms in HSE06 and r²SCAN, so part of their difference is one of structure. Bare: In HSE06's charge +1 and 0 the stack has rebonded well beyond the defect, and an atom over 5 Å away has moved by over 1 Å. Its energy and levels include that rearrangement. Bare: In HSE06's charge +1 the defect's rebonding has left Si205 short of a bond, about 6 Å away and 4.5 Å into the amorphous Si₃N₄ from interface 1, the metal face, (0001), of Al₀.₂₅Ga₀.₇₅N under Si₃N₄. In HSE06's charge +1 the defect's rebonding has left Si213 short of a bond, about 6 Å away and 5.0 Å into the amorphous Si₃N₄ from interface 2, the N face, (000-1), of Al₀.₂₅Ga₀.₇₅N under Si₃N₄. A carrier on such an atom counts as staying at the defect, but the place given and the model of the images don't follow it there. With the passivant: In HSE06 these atoms have left their sites in the clean stack, by up to 2.3 Å: in charge +2, Si213. The energies and levels of such a charge include that rearrangement. With the passivant: In charge +2 the atoms ended in different forms in HSE06 and r²SCAN, so part of their difference is one of structure. With the passivant: In HSE06's charge +2 the defect's rebonding has left Si205 short of a bond, about 4 Å away and 4.5 Å into the amorphous Si₃N₄ from interface 1, the metal face, (0001), of Al₀.₂₅Ga₀.₇₅N under Si₃N₄. In HSE06's charge +2 the defect's rebonding has left Si213 short of a bond, about 4 Å away and 5.0 Å into the amorphous Si₃N₄ from interface 2, the N face, (000-1), of Al₀.₂₅Ga₀.₇₅N under Si₃N₄. A carrier on such an atom counts as staying at the defect, but the place given and the model of the images don't follow it there. ", "r²SCAN": 3.81}, {"member": "at a depth of 5.0 Å (N267, which was bonded to three Si)", "note": "At mid-gap HSE06 has the charge +1 when bare, and +2 with the passivant. In HSE06's charge +2 the passivant has left the vacancy's neighbours, and bonds only to N284. That charge's energies and levels are those of the open vacancy with the passivant beside it. In HSE06's charge +1 the passivant has left the vacancy's neighbours, and bonds only to N284. That charge's energies and levels are those of the open vacancy with the passivant beside it. Bare: In HSE06 these atoms have left their sites in the clean stack, by up to 2.3 Å: in charge +3, +2, +1 and −1, Si213; in charge 0, Si205 and Si213. The energies and levels of such a charge include that rearrangement. Bare: In HSE06's charge +3 the defect's rebonding has left Si227 short of a bond, about 4 Å away and 4.2 Å into the amorphous Si₃N₄ from interface 2, the N face, (000-1), of Al₀.₂₅Ga₀.₇₅N under Si₃N₄. A carrier on such an atom counts as staying at the defect, but the place given and the model of the images don't follow it there. With the passivant: In HSE06 these atoms have left their sites in the clean stack, by up to 2.1 Å: in charge +2 and 0, Si213; in charge +1, Si205 and Si213. The energies and levels of such a charge include that rearrangement. With the passivant: In HSE06's charge +2, +1 and 0 the stack has rebonded well beyond the defect, and an atom over 5 Å away has moved by over 1 Å. Its energy and levels include that rearrangement. With the passivant: In HSE06's charge +2 and +1 the defect's rebonding has left Si213 short of a bond, about 4 Å away and 4.4 Å into the amorphous Si₃N₄ from interface 1, the metal face, (0001), of Al₀.₂₅Ga₀.₇₅N under Si₃N₄. In charge +1 an unpaired electron is centred there. A carrier on such an atom counts as staying at the defect, but the place given and the model of the images don't follow it there. "}]}, {"quantity": "the energy that passivation takes up, in eV, with atoms exchanged with their elements and the Fermi level at mid-gap in Al₀.₂₅Ga₀.₇₅N", "methods_and_checks": ["Plane-wave PAW DFT, with waves that fade out about a cutoff of 510 eV and end at 561, the one k-point (¼, ¼, ¼) and 0.01 eV of Gaussian smearing. The meta-GGA r²SCAN and the screened hybrid HSE06 each relaxed all the atoms, at a fixed lattice. The learned potential PET-MAD proposed the forms. Each defect is in its lowest held charge, and a group such as OH is whole unless a note says otherwise. A layer's band edges are calculated apart, in the same functional on a k-mesh, and lined up by the potential at its inner atoms. They are the bulk material's, and lack a thin layer's confinement, though a monolayer's are those of the lone sheet. A crystal's have r²SCAN's shift from spin–orbit coupling, which nothing else has, and a glass's lie in the tails of its bands. Against 10 measured activation energies of H₂'s reaction with dangling bonds and of the H's loss, with zero-point terms, HSE06 was 0.35 eV off on average (16% of their size). That missed our marks, but beat predicting no change between like cases. The others' mean misses were: HISS 0.36 eV (17%), r²SCAN 0.39 eV (18%). At the Si and Ge of a channel, its barriers counted from H₂ in the gas were on average 0.33 eV too low (21%), and its energies to free an H atom 0.48 eV too high (18%). Some of the measured barriers count from H₂ dissolved in the oxide, which could move that first error by 0.1 eV (6%) either way. Those are all in Si, SiGe, SiC or SiO₂, and no other material's, passivant's or step's energy was checked. r²SCAN's anharmonic X–H stretches were on average 2.6% from 12 measured ones, some of them on free surfaces. That failed our check, as it did no better between like cases than predicting no change. Against 10 measured levels of dangling bonds at Si and SiC under SiO₂, HSE06 was 0.58 eV off on average (28% of the gap). That failed our check, as it did no better between like cases than predicting no change. On Si its +1/0 levels were on average 0.31 eV too low (28%), and its 0/−1 levels 0.13 eV too high (12%). On SiC those of a C adatom over a second-layer C, which may not be the measured centre, were 2.01 eV too high (62%). On the hollow site, which was tried afterwards, its +1/0 level was 0.43 eV too low (13%), and its 0/−1 level 0.92 eV too high (28%). Against 46 measured levels of main-group defects in bulk crystals, placed in the middle of such stacks' channels, HSE06 gave a value for 43, and was 0.13 eV off on average (7% of the gap). That missed our marks, but beat predicting no change between like cases. Against 24 measured levels of transition metals placed likewise, HSE06 was 0.18 eV off on average (13% of the gap). That passed our check. Against 9 measured levels in insulators, which are less surely assigned, HSE06 gave a value for 7, and was 0.54 eV off on average (8% of the insulator's calculated gap), mostly too low. That missed our marks, but beat predicting no change between like cases. Against 36 measured valence offsets at insulators, HSE06 was 0.73 eV off on average (36% of their size), mostly too low. That missed our marks, but beat predicting no change between like cases. HSE06's isotropic hyperfine couplings were a median of 22% from 9 measured ones. That missed our marks, but beat predicting no change between like cases. For Si₃N₄ on the polar faces of Al₀.₂₅Ga₀.₇₅N, the HSE06 barrier for holes from Al₀.₂₅Ga₀.₇₅N into amorphous Si₃N₄, at its (0001) face, is 0.83 eV (19% of the latter layer's calculated gap) under one laboratory's measurement. For Si₃N₄ on the polar faces of Al₀.₂₅Ga₀.₇₅N, the HSE06 barrier for electrons from Al₀.₂₅Ga₀.₇₅N into amorphous Si₃N₄, at its (0001) face, is 0.70 eV (94%) over one laboratory's measurement. At the nitride's K centre (a dangling bond on Si with three N behind it), HSE06 had the neutral's spin on that Si, as measured, at 6 of 6 sites, and the measured negative U at 2 of 6 sites (with no value at 1). The mean of its two levels was 1.22 eV too low (27% of the gap). This is no independent check. "], "members": [{"member": "at a depth of 1.2 Å (N253, which was bonded to two Si and one Ga)", "note": "At mid-gap HSE06 has the charge +1 when bare, and +2 with the passivant. In HSE06's charge +4 the passivant has left the vacancy's neighbours, and bonds only to N269. That charge's energies and levels are those of the open vacancy with the passivant beside it. In HSE06's charge +3 the passivant has left the vacancy's neighbours, and bonds only to N269. That charge's energies and levels are those of the open vacancy with the passivant beside it. In HSE06's charge +2 the passivant has left the vacancy's neighbours, and bonds only to N276. That charge's energies and levels are those of the open vacancy with the passivant beside it. In HSE06's charge +1 the passivant has left the vacancy's neighbours, and bonds only to N276. That charge's energies and levels are those of the open vacancy with the passivant beside it. With the passivant: In charge +2 the atoms ended in different forms in HSE06 and r²SCAN, so part of their difference is one of structure.", "HSE06": -0.45, "HISS": -0.47, "r²SCAN": -0.21}, {"member": "at a depth of 1.5 Å (N240, which was bonded to two Si and one Ga)", "note": "At mid-gap HSE06 has the charge +1 when bare, and +2 with the passivant. In HSE06's charge +2 the passivant has left the vacancy's neighbours, and bonds only to N261. That charge's energies and levels are those of the open vacancy with the passivant beside it. In HSE06's charge +1 the passivant has left the vacancy's neighbours, and bonds only to N291. That charge's energies and levels are those of the open vacancy with the passivant beside it. Bare: In HSE06's charge +1, 0 and −1 one of the stack's own H atoms has left its bond (N155–H156), which makes another defect. Its energy and levels include that reaction. With the passivant: In HSE06's charge +2 the stack has rebonded well beyond the defect, and an atom over 5 Å away has moved by over 1 Å. Its energy and levels include that rearrangement. With the passivant: In HSE06's charge +2 one of the stack's own H atoms has left its bond (N155–H156), which makes another defect. Its energy and levels include that reaction.", "HSE06": -0.74, "HISS": -0.76, "r²SCAN": -0.53}, {"member": "at a depth of 3.4 Å (N262, which was bonded to three Si)", "note": "At mid-gap HSE06 has the charge +1 when bare, and +2 with the passivant. In HSE06's charge +2 the passivant has left the vacancy's neighbours, and bonds only to N284. That charge's energies and levels are those of the open vacancy with the passivant beside it. This site's other passivants may count from the higher form, so their energies needn't compare with these. Bare: In HSE06 these atoms have left their sites in the clean stack, by up to 2.3 Å: in charge +1 and 0, Si213; in charge −1, Si225. The energies and levels of such a charge include that rearrangement. Bare: In charge +1, 0 and −1 the atoms ended in different forms in HSE06 and r²SCAN, so part of their difference is one of structure. Bare: In HSE06's charge +1 and 0 the stack has rebonded well beyond the defect, and an atom over 5 Å away has moved by over 1 Å. Its energy and levels include that rearrangement. Bare: In HSE06's charge +1 the defect's rebonding has left Si205 short of a bond, about 6 Å away and 4.5 Å into the amorphous Si₃N₄ from interface 1, the metal face, (0001), of Al₀.₂₅Ga₀.₇₅N under Si₃N₄. In HSE06's charge +1 the defect's rebonding has left Si213 short of a bond, about 6 Å away and 5.0 Å into the amorphous Si₃N₄ from interface 2, the N face, (000-1), of Al₀.₂₅Ga₀.₇₅N under Si₃N₄. A carrier on such an atom counts as staying at the defect, but the place given and the model of the images don't follow it there. With the passivant: In HSE06 these atoms have left their sites in the clean stack, by up to 2.3 Å: in charge +2, Si213. The energies and levels of such a charge include that rearrangement. With the passivant: In charge +2 the atoms ended in different forms in HSE06 and r²SCAN, so part of their difference is one of structure. With the passivant: In HSE06's charge +2 the defect's rebonding has left Si205 short of a bond, about 4 Å away and 4.5 Å into the amorphous Si₃N₄ from interface 1, the metal face, (0001), of Al₀.₂₅Ga₀.₇₅N under Si₃N₄. In HSE06's charge +2 the defect's rebonding has left Si213 short of a bond, about 4 Å away and 5.0 Å into the amorphous Si₃N₄ from interface 2, the N face, (000-1), of Al₀.₂₅Ga₀.₇₅N under Si₃N₄. A carrier on such an atom counts as staying at the defect, but the place given and the model of the images don't follow it there. "}, {"member": "at a depth of 5.0 Å (N267, which was bonded to three Si)", "note": "At mid-gap HSE06 has the charge +1 when bare, and +2 with the passivant. In HSE06's charge +2 the passivant has left the vacancy's neighbours, and bonds only to N284. That charge's energies and levels are those of the open vacancy with the passivant beside it. In HSE06's charge +1 the passivant has left the vacancy's neighbours, and bonds only to N284. That charge's energies and levels are those of the open vacancy with the passivant beside it. Bare: In HSE06 these atoms have left their sites in the clean stack, by up to 2.3 Å: in charge +3, +2, +1 and −1, Si213; in charge 0, Si205 and Si213. The energies and levels of such a charge include that rearrangement. Bare: In HSE06's charge +3 the defect's rebonding has left Si227 short of a bond, about 4 Å away and 4.2 Å into the amorphous Si₃N₄ from interface 2, the N face, (000-1), of Al₀.₂₅Ga₀.₇₅N under Si₃N₄. A carrier on such an atom counts as staying at the defect, but the place given and the model of the images don't follow it there. With the passivant: In HSE06 these atoms have left their sites in the clean stack, by up to 2.1 Å: in charge +2 and 0, Si213; in charge +1, Si205 and Si213. The energies and levels of such a charge include that rearrangement. With the passivant: In HSE06's charge +2, +1 and 0 the stack has rebonded well beyond the defect, and an atom over 5 Å away has moved by over 1 Å. Its energy and levels include that rearrangement. With the passivant: In HSE06's charge +2 and +1 the defect's rebonding has left Si213 short of a bond, about 4 Å away and 4.4 Å into the amorphous Si₃N₄ from interface 1, the metal face, (0001), of Al₀.₂₅Ga₀.₇₅N under Si₃N₄. In charge +1 an unpaired electron is centred there. A carrier on such an atom counts as staying at the defect, but the place given and the model of the images don't follow it there. "}]}, {"quantity": "the level +2/+1 with the passivant, in eV over the valence edge of Al₀.₂₅Ga₀.₇₅N"}, {"quantity": "the level +2/0 with the passivant, in eV over the valence edge of Al₀.₂₅Ga₀.₇₅N"}, {"quantity": "the level +1/0 with the passivant, in eV over the valence edge of Al₀.₂₅Ga₀.₇₅N"}]}